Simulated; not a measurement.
{"formula": "BiPO4", "space_group": "P2_1/m", "property": "effective masses", "method": {"name": "r²SCAN without spin–orbit coupling or phonons, as the bare bands' conductivity masses, averaged over each edge's carriers at 300 K", "program": "The DFT code and BoltzTraP2 26.3.1", "known_error": "Without spin–orbit coupling, masses in compounds of Tl, Pb, Bi, Po or At can be far off, and in our tests on two lead chalcogenides were about four times the measured ones or more."}, "notes": ["A carrier's mass is the harmonic mean over directions.", "The distance to the next band is the least at one k-point, among the states within 0.1 eV of the edge.", "Spin–orbit coupling on its heavy atoms can change the masses markedly.", "Coordinates of k are in the reciprocal axes of the conventional cell.", "The remaining notes are on the crystal's structure and ground state.", "With spin–orbit coupling a gap in r²SCAN is usually too narrow, so it needn't be nearer the real one than the gap without."], "caution": "The crystal's structure or ground state is in some doubt; see the notes after the results.", "values": {"electron_mass_mₑ": 0.66, "electron_masses_by_direction_mₑ": {"at 6° from the normal to the ab plane": 0.44, "at 6° from a": 0.63, "along b": 1.5}, "electron_density_of_states_mass_mₑ": 0.97, "effective_density_of_conduction_states_at_300_K_per_cm3": 2.4e+19, "conduction_bottom_at": "zone-boundary point k = (0, 0, 0.5)", "distance_to_the_next_conduction_band_eV": 0.45, "hole_mass_mₑ": 0.89, "hole_masses_by_direction_mₑ": {"at 9° from c": 0.56, "along b": 0.8, "at 9° from the normal to the bc plane": 2.9}, "hole_density_of_states_mass_mₑ": 1.7, "effective_density_of_valence_states_at_300_K_per_cm3": 5.5e+19, "valence_top_at": "zone-boundary point k = (0, 0.5, 0.5)", "distance_to_the_next_valence_band_eV": 0.0}, "structure": {"cell": {"a": 4.729, "b": 7.105, "c": 4.883, "beta": 96.7}, "sites": [["Bi", "2e", 0.1627, 0.25, 0.1398], ["P", "2e", 0.6933, 0.25, 0.6259], ["O", "2e", 0.3675, 0.25, 0.605], ["O", "2e", 0.7639, 0.25, 0.324], ["O", "4f", 0.1741, 0.5801, 0.2094]], "relaxed_in": "r²SCAN", "starting_structure": "a calculated one from the Materials Project"}, "ground_state": {"method": "r²SCAN", "program": "dft", "energy_above_hull_meV_per_atom": 0, "magnetic_order": "none"}, "notes_on_the_results": {"notes": ["The remaining notes are on the crystal's structure and ground state.", "The crystal's relaxation moved far from the starting structure.", "Without spin–orbit coupling, a wide gap in r²SCAN of an oxide of Bi is typically within about 10% of the measured edge of absorption."]}, "run_times": {"this_property": ["r²SCAN single point with band energies, 5 runs (12 atoms, 60 k-points): from 6 s (bands at 108 k-points) to 11 s (bands at 320 k-points) on 16 vCPUs (AMD EPYC), summing to 45 s.", "r²SCAN single point with band energies (12 atoms, 60 k-points, bands at 1 k-point): 8 s on 4 vCPUs (Intel Xeon).", "BoltzTraP2, band interpolation and Boltzmann transport (12 atoms, 6 bands, 611 irreducible k-points): 7 s on 4 vCPUs (AMD EPYC).", "Together these used 13 vCPU-minutes."]}}